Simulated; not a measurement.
{"series": "Scattering at the faces of Al (fcc), with half of a further layer, on random sites", "what_changes": "the face", "about": "These values are gathered from the members' own records, and the series may have further members that aren't given here. A pair of members is compared in the methods that have both. The methods disagree on it if two put it in opposite orders, each by more than any stated margin, and it's otherwise too close to tell if one is within that margin. Signs are counted likewise. A percentage is null where the mean size is within the margin. Agreement between methods doesn't show that they're right.", "quantities": [{"quantity": "drift_lost", "methods_and_checks": ["Plane-wave PAW DFT in the DFT code gave the probabilities with which the face reflects each Bloch state at the Fermi level of a half-infinite crystal into each other one. Boltzmann's equation then gave what that costs a current along the face, with the crystal's own band velocities and one mean free path for all states. Nothing is fitted. Structures were relaxed in r²SCAN (with rVV10 under a sheet), in cells about 1 nm wide, but for steps and ordered layers. A learned potential first relaxed any defects and roughness, and annealed or melted any cover that was laid at random, which may have ordered. All methods share those structures. Faces and their endings were chosen by their geometry, and not by their energies. drift_lost is 0 for a face that keeps every electron's velocity along it, and 1 for a diffuse one, and it passes 1 where electrons are turned back. One minus it is the specularity that gives a thick film the same resistivity under Fuchs' boundary condition on this crystal's own Fermi surface. That isn't the one that the free-electron formula would fit, nor the share that keeps its wavevector. The added resistivity times the thickness is for one such face on a film that is much thicker than the mean free path, and doesn't depend on that path. Both are means over the current's directions in the face, unless one is named. A point defect's cross-section is the rise in drift_lost over the flat bare face's, times the area for each defect. The atoms are frozen. Left out are roughness on scales beyond the cell, any conduction by surface states or by a covering layer itself, collisions while an electron lingers at the face, and a thin film's own quantised bands. This method missed its lab check. The main method differed from 14 measured rises in resistivity of thin single-crystal films, of 6 elemental metals, by a factor of 1.8 on average (all too low), with a guessed roughness or cover and the other face diffuse. In the one magnet it was over fourfold too low. It differed from 12 measured effects of covering or roughening a face by a factor of 2.0 on average, and on differences between one metal's covers did hardly better than predicting none. Nearly all of those measurements are from one laboratory. No compound has a firm check. Earlier calculations of scattering at faces missed too. For adsorbates in eight small cells, a cutoff of 570 eV, a thicker slab and a denser self-consistent mesh each moved drift_lost by at most 1.5%, four times the summed k-points by at most 3% (but one bare face's by 7%), and a deeper and finer relaxation by at most 6%. Cells 1.5 times as wide moved it by at most 3% for four rough faces and by +13% for an oxidised one, and raised four lone adsorbates' cross-sections by 0 to 23%. A smearing of 0.2 eV can itself change a face's reflections. Quantum wave packets, in tight-binding models fitted to DFT, were run on wide unrelaxed films 4 to 10 nm thick, with a lifetime of 15 fs. Their rise over the bulk's resistivity was the following multiple of this model's for the same finite film: 1.07 to 1.4 for rough Cu(111) and Cu(100), 1.4 to 1.6 for rough Rh(111), 1.6 to 2.4 for rough Mo(100), 0.8 to 0.9 for flat Cu(111), 1.2 to 1.3 for flat Rh(111), and 1.6 to 1.9 for flat Mo(100). On flat Cu(100) they gave a rise of 2 to 4%, where this model gives under 0.5%."], "members": [{"member": "Al(111)", "note": "A whole layer of the conductor is 2.31 Å thick.", "r²SCAN": 0.928, "PBEsol": 0.911, "LAK": 0.937}, {"member": "Al(100)", "note": "A whole layer of the conductor is 2.0 Å thick.", "r²SCAN": 0.657, "PBEsol": 0.62, "LAK": 0.68}], "agreement": {"margin": 0.02, "all methods": {"on_each_member's_sign": {"agree": 2, "disagree": 0}, "on_each_pair's_order": {"agree": 1, "disagree": 0}}, "PBEsol against r²SCAN": {"on_each_member's_sign": {"agree": 2, "disagree": 0}, "on_each_pair's_order": {"agree": 1, "disagree": 0}, "mean_difference": -0.027, "mean_absolute_difference_as_percent_of_the_mean_size": 3.4, "mean_absolute_difference_in_changes_between_members_as_percent_of_their_mean_size": 7.4}, "LAK against r²SCAN": {"on_each_member's_sign": {"agree": 2, "disagree": 0}, "on_each_pair's_order": {"agree": 1, "disagree": 0}, "mean_difference": 0.016, "mean_absolute_difference_as_percent_of_the_mean_size": 2.0, "mean_absolute_difference_in_changes_between_members_as_percent_of_their_mean_size": 5.2}}}, {"quantity": "one face's added resistivity times the film's thickness, in µΩ cm nm", "methods_and_checks": ["Plane-wave PAW DFT in the DFT code gave the probabilities with which the face reflects each Bloch state at the Fermi level of a half-infinite crystal into each other one. Boltzmann's equation then gave what that costs a current along the face, with the crystal's own band velocities and one mean free path for all states. Nothing is fitted. Structures were relaxed in r²SCAN (with rVV10 under a sheet), in cells about 1 nm wide, but for steps and ordered layers. A learned potential first relaxed any defects and roughness, and annealed or melted any cover that was laid at random, which may have ordered. All methods share those structures. Faces and their endings were chosen by their geometry, and not by their energies. drift_lost is 0 for a face that keeps every electron's velocity along it, and 1 for a diffuse one, and it passes 1 where electrons are turned back. One minus it is the specularity that gives a thick film the same resistivity under Fuchs' boundary condition on this crystal's own Fermi surface. That isn't the one that the free-electron formula would fit, nor the share that keeps its wavevector. The added resistivity times the thickness is for one such face on a film that is much thicker than the mean free path, and doesn't depend on that path. Both are means over the current's directions in the face, unless one is named. A point defect's cross-section is the rise in drift_lost over the flat bare face's, times the area for each defect. The atoms are frozen. Left out are roughness on scales beyond the cell, any conduction by surface states or by a covering layer itself, collisions while an electron lingers at the face, and a thin film's own quantised bands. This method missed its lab check. The main method differed from 14 measured rises in resistivity of thin single-crystal films, of 6 elemental metals, by a factor of 1.8 on average (all too low), with a guessed roughness or cover and the other face diffuse. In the one magnet it was over fourfold too low. It differed from 12 measured effects of covering or roughening a face by a factor of 2.0 on average, and on differences between one metal's covers did hardly better than predicting none. Nearly all of those measurements are from one laboratory. No compound has a firm check. Earlier calculations of scattering at faces missed too. For adsorbates in eight small cells, a cutoff of 570 eV, a thicker slab and a denser self-consistent mesh each moved drift_lost by at most 1.5%, four times the summed k-points by at most 3% (but one bare face's by 7%), and a deeper and finer relaxation by at most 6%. Cells 1.5 times as wide moved it by at most 3% for four rough faces and by +13% for an oxidised one, and raised four lone adsorbates' cross-sections by 0 to 23%. A smearing of 0.2 eV can itself change a face's reflections. Quantum wave packets, in tight-binding models fitted to DFT, were run on wide unrelaxed films 4 to 10 nm thick, with a lifetime of 15 fs. Their rise over the bulk's resistivity was the following multiple of this model's for the same finite film: 1.07 to 1.4 for rough Cu(111) and Cu(100), 1.4 to 1.6 for rough Rh(111), 1.6 to 2.4 for rough Mo(100), 0.8 to 0.9 for flat Cu(111), 1.2 to 1.3 for flat Rh(111), and 1.6 to 1.9 for flat Mo(100). On flat Cu(100) they gave a rise of 2 to 4%, where this model gives under 0.5%."], "members": [{"member": "Al(111)", "note": "A whole layer of the conductor is 2.31 Å thick.", "r²SCAN": 8.79, "PBEsol": 8.13, "LAK": 9.06}, {"member": "Al(100)", "note": "A whole layer of the conductor is 2.0 Å thick.", "r²SCAN": 7.43, "PBEsol": 6.56, "LAK": 7.87}], "agreement": {"margin": 0.3, "all methods": {"on_each_member's_sign": {"agree": 2, "disagree": 0}, "on_each_pair's_order": {"agree": 1, "disagree": 0}}, "PBEsol against r²SCAN": {"on_each_member's_sign": {"agree": 2, "disagree": 0}, "on_each_pair's_order": {"agree": 1, "disagree": 0}, "mean_difference": -0.765, "mean_absolute_difference_as_percent_of_the_mean_size": 9.4, "mean_absolute_difference_in_changes_between_members_as_percent_of_their_mean_size": 15.4}, "LAK against r²SCAN": {"on_each_member's_sign": {"agree": 2, "disagree": 0}, "on_each_pair's_order": {"agree": 1, "disagree": 0}, "mean_difference": 0.355, "mean_absolute_difference_as_percent_of_the_mean_size": 4.4, "mean_absolute_difference_in_changes_between_members_as_percent_of_their_mean_size": 12.5}}}]}